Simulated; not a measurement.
{"formula": "Ba8Pd3Au", "space_group": "R-3m", "property": "one free layer's structure and bands, and the energy to peel it off the crystal", "method": {"name": "r²SCAN+rVV10", "program": "dft", "known_error": "Layers with moments or a Hubbard U are all but untested against measurement, and in our tests of r²SCAN+rVV10 on others its exfoliation energies lay within the wide scatter of measurements for three crystals and 35% under the one measurement for a fourth, and of gapless layers only graphene has been compared, whose work function it put 0.3 eV too low."}, "notes": ["The layer's values leave out spin–orbit coupling.", "r²SCAN can give a metal moments that the real one lacks, so the layer's may be false, and so may the bands that it has with them.", "The layer was relaxed with about 14 Å of vacuum between its images, keeping its symmetry, and wasn't tested for distortions or unstable vibrations. Its cell is converged to about 0.3% by its stress, with any steps made between relaxations in fixed cells.", "The space group and the ground state are the bulk crystal's, as are the sizes of the errors in the later notes, though their warnings about the method hold for the layer too."], "caution": "Some of these results are doubtful; see the notes after them.", "structure": {"free_layer": {"layer_group_in_its_standard_setting": "p-3m1", "cell": {"a": 9.265, "b": 9.265, "gamma": 120.0}, "columns": ["element", "x", "y", "height_Å"], "atoms": [["Ba", 0.1701, 0.3401, -1.685], ["Ba", 0.1701, 0.8299, -1.685], ["Ba", 0.6599, 0.8299, -1.685], ["Ba", 0.6667, 0.3333, -1.666], ["Ba", 0.3333, 0.6667, 1.666], ["Ba", 0.3401, 0.1701, 1.685], ["Ba", 0.8299, 0.1701, 1.685], ["Ba", 0.8299, 0.6599, 1.685], ["Pd", 0.0, 0.5, 0.0], ["Pd", 0.5, 0.0, 0.0], ["Pd", 0.5, 0.5, 0.0], ["Au", 0.0, 0.0, 0.0]], "relaxed_in": "r²SCAN+rVV10"}, "bulk_crystal": {"cell": {"a": 9.25, "c": 21.79}, "sites": [["Ba", "6c", 0, 0, 0.2454], ["Ba", "18h", 0.1624, 0.8376, 0.0877], ["Pd", "9d", 0.5, 0, 0.5], ["Au", "3b", 0, 0, 0.5]], "relaxed_in": "r²SCAN+rVV10", "starting_structure": "a calculated one from the Alexandria database"}}, "values": {"exfoliation_energy_meV_per_Å2": 32.8, "exfoliation_energy_meV_per_atom": 202, "layer_band_gap_eV": 0.0, "layer_states_at_fermi_level_per_eV_per_atom": 0.79, "layer_work_function_eV": 2.57, "layer_magnetic_order": "ferromagnetic", "layer_net_moment_μB_per_formula_unit": 1.32, "layer_thickness_between_outermost_nuclei_Å": 3.37, "layer_strain_when_freed_percent": 0.2, "layer_spacing_in_the_crystal_Å": 7.26, "shortest_contact_between_layers_Å": 4.62}, "ground_state": {"method": "r²SCAN+rVV10", "program": "dft", "energy_above_hull_meV_per_atom": 3, "magnetic_order": "ferromagnetic", "kind_of_order_is_decided_in_this_method": false}, "notes_on_the_results": {"notes": ["Those differ slightly, which adds to the error of any difference between the runs, and can by itself fail a check.", "The crystal's own moments died in the free layer, whose moments come from a start with parallel spins.", "The shortest contact between the crystal's layers is Ba–Ba, which may be partly a chemical bond, unlike those in the van der Waals crystals of our tests.", "The remaining notes are on the crystal's structure and ground state.", "The magnetic order is undecided, since no order with opposed spins was tried. DFT often gives a metal weak moments that the real one lacks, so this one's may not be real."]}, "run_times": {"this_property": ["r²SCAN+rVV10 single point, 10 runs (12 atoms, 324 k-points, spin-polarised): 81 s to 14 min each on 16 vCPUs (AMD EPYC), summing to 48 min.", "r²SCAN+rVV10 single point, 4 runs (12 atoms, 36 k-points, spin-polarised, cell with vacuum): 80 s to 3.4 min each on 16 vCPUs (AMD EPYC), summing to 7.5 min.", "r²SCAN+rVV10 relaxation in a fixed cell, 3 runs (12 atoms, 36 k-points, spin-polarised, cell with vacuum): from 2.0 min (3 steps) to 2.6 min (4 steps) on 16 vCPUs (AMD EPYC), summing to 6.7 min.", "r²SCAN+rVV10 single point with band energies (12 atoms, 36 k-points, bands at 46 k-points, spin-polarised, cell with vacuum): 1.7 min on 16 vCPUs (AMD EPYC).", "Together these used 17 vCPU-hours."]}}